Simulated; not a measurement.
{"formula": "Pd2SnO6", "space_group": "C2/m", "property": "lattice thermal conductivity", "of": {"temperature_K": 300}, "method": {"name": "the phonons' Boltzmann equation with three-phonon, four-phonon and isotope scattering, and wave-like tunnelling between branches, on forces from r²SCAN+rVV10", "program": "The DFT code, phono3py 4.13 and FourPhonon 1.3, with our own scripts for the force constants", "known_error": "In our test of r²SCAN+rVV10 near 300 K on 14 crystals of layers or chains, and none of molecules, it was typically a factor of 1.4 from the measured value, and mostly too high."}, "notes": ["The conductivity is a mean over directions, for the perfect lattice as it is at 0 K, whether or not that survives to this temperature.", "The force constants were fitted to the forces in 158 randomly displaced supercells, with Born charges found by perturbation theory with r²SCAN.", "Across weak bonds the value is the least sure: in three layered crystals, other random supercells moved it by 11 to 24%, and the ratio of the best direction to the worst by up to 37%.", "The strongest bonds set the cubic forces' share, which says little of a loosely held atom.", "The carriers' medians are weighted by the heat that each mode carries, and that of the free path needn't be the product of the other two. These medians follow whichever modes still carry the heat, so more scattering can raise them.", "The carriers' speed along a direction is only its part that way, and the figures that name no direction are of the mean.", "Branches are counted from the lowest at each wavevector.", "The phonons' mesh has 1,350 wavevectors, and a listed mode's share of the heat is that of all its equivalent wavevectors together. The modes nearest Γ also stand for the longer waves that the mesh misses, so their shares, and those of the lowest frequencies, depend on the mesh.", "The grains' walls are taken to scatter every phonon. The values by axis within one grain include tunnelling.", "The crystal is taken as perfectly ordered, and any mixing of its elements on one kind of site, as in a solid solution, would usually lower the conductivity, and greatly if their masses differ widely.", "Wavevectors q are in the reciprocal axes of the conventional cell.", "The values leave out spin–orbit coupling.", "The remaining notes are on the crystal's structure and ground state.", "The gap of an oxide of Zn, Cd, In or tetravalent Sn in r²SCAN+rVV10 is often half the real one."], "values": {"conductivity_W_per_m_K": 49, "conductivity_by_axis_W_per_m_K": {"a": 32, "b": 85, "c": 28}, "principal_conductivities_W_per_m_K": [3.7, 59, 85], "isotopically_pure_conductivity_W_per_m_K": 53, "conductivity_in_100_nm_grains_W_per_m_K": 25, "conductivity_by_axis_within_one_100_nm_grain_W_per_m_K": {"a": 15, "b": 45, "c": 13}, "frequency_below_which_heat_is_carried_in_100_nm_grains_cm-1": {"50%": 151, "90%": 256}, "percent_of_heat_by_the_lowest_three_branches_in_100_nm_grains": 38, "lattice_thermal_diffusivity_mm2_per_s": 19, "isochoric_heat_capacity_MJ_per_m3_K": 2.53, "heat_carriers": {"median_free_path_nm": 77, "median_speed_km_per_s": 4.2, "median_lifetime_ps": 16, "percent_of_heat_capacity_that_carries_half_the_heat": 3.2}, "heat_carriers_along_the_best_direction": {"median_speed_km_per_s": 3.7, "median_lifetime_ps": 15, "percent_of_heat_capacity_that_carries_half_the_heat": 2.5}, "heat_carriers_along_the_worst_direction": {"median_speed_km_per_s": 1.3, "median_lifetime_ps": 43, "percent_of_heat_capacity_that_carries_half_the_heat": 0.36}, "frequency_below_which_heat_is_carried_cm-1": {"50%": 108, "90%": 227}, "percent_of_heat_by_frequency_cm-1": {"0 to 50": 18, "50 to 100": 27, "100 to 150": 19, "150 to 200": 20, "200 to 250": 10, "250 to 300": 4, "over 300": 3}, "percent_of_heat_by_branch": {"1": 5, "2": 22, "3": 25, "4": 12, "5": 12, "6": 10, "7 to 27": 14}, "modes_that_carry_the_most_heat": [{"branch": 3, "at": "q = (0, 0, 1/9)", "equivalent_wavevectors": 2, "frequency_cm-1": 35, "speed_km_per_s": 6.8, "lifetime_ps": 190, "percent_of_heat": 2.1}, {"branch": 3, "at": "q = (1/5, 0, 0)", "equivalent_wavevectors": 2, "frequency_cm-1": 30, "speed_km_per_s": 6.8, "lifetime_ps": 210, "percent_of_heat": 1.8}, {"branch": 3, "at": "q = (0, 1/15, 0)", "equivalent_wavevectors": 2, "frequency_cm-1": 52, "speed_km_per_s": 7.3, "lifetime_ps": 100, "percent_of_heat": 1.5}, {"branch": 2, "at": "q = (1/5, 1/15, 0)", "equivalent_wavevectors": 4, "frequency_cm-1": 37, "speed_km_per_s": 4.4, "lifetime_ps": 180, "percent_of_heat": 1.5}, {"branch": 2, "at": "q = (0, 1/15, 0)", "equivalent_wavevectors": 2, "frequency_cm-1": 31, "speed_km_per_s": 4.3, "lifetime_ps": 280, "percent_of_heat": 1.4}, {"branch": 3, "at": "q = (1/5, 1/15, 0)", "equivalent_wavevectors": 4, "frequency_cm-1": 61, "speed_km_per_s": 7.1, "lifetime_ps": 66, "percent_of_heat": 1.4}, {"branch": 3, "at": "q = (0, 1/15, 1/9)", "equivalent_wavevectors": 4, "frequency_cm-1": 61, "speed_km_per_s": 7.0, "lifetime_ps": 66, "percent_of_heat": 1.4}, {"branch": 2, "at": "q = (0, 1/15, 1/9)", "equivalent_wavevectors": 4, "frequency_cm-1": 40, "speed_km_per_s": 4.3, "lifetime_ps": 170, "percent_of_heat": 1.3}], "heat_capacity_weighted_anharmonic_linewidth_percent_of_frequency": 0.51, "cubic_forces_at_classical_thermal_displacements_percent_of_harmonic": 13, "four_phonon_percent_of_heat_carrying_phonons_scattering": 5, "tunnelling_percent_of_conductivity": 0}, "structure": {"cell": {"a": 12.236, "b": 3.11, "c": 5.572, "beta": 93.13}, "sites": [["Pd", "4i", 0.3326, 0, 0.6604], ["Sn", "2a", 0, 0, 0], ["O", "4i", 0.1678, 0, 0.1101], ["O", "4i", 0.1716, 0, 0.5725], ["O", "4i", 0.4937, 0, 0.7544]], "relaxed_in": "r²SCAN+rVV10", "starting_structure": "a calculated one from the Alexandria database"}, "ground_state": {"method": "r²SCAN+rVV10", "program": "dft", "energy_above_hull_meV_per_atom": 102, "magnetic_order": "none"}, "notes_on_the_results": {"notes": ["The direction of the lowest principal value lies 41° from c.", "The conductivity would be 7% higher without four-phonon scattering, and 6% lower in the relaxation-time approximation.", "Our own correction for the longest sound waves, which phono3py's mesh samples poorly, gives 8% of the conductivity.", "By the fitted force constants, the lowest optical mode at Γ is 80 cm⁻¹, with 56% of its kinetic energy on Sn, 26% on Pd and 18% on O; and the lowest mode of the waves that double the cell, at q = (1, 0, 1/2), is 41 cm⁻¹, with 50% of its kinetic energy on Pd, 28% on Sn and 21% on O. A mode can be low because its atoms are heavy, so these shares needn't show which atom is held most loosely.", "A separate calculation of its harmonic spectrum, by frozen waves, found no imaginary mode at its own wavevectors."]}, "run_times": {"this_property": ["Drawing of randomly displaced supercells: 1 s on 4 vCPUs (Intel Xeon).", "r²SCAN+rVV10 single point, 132 runs: from 5 s (45 atoms, 2×2×2 k-mesh) to 23 s (45 atoms, 3×3×3 k-mesh) on 16 vCPUs, summing to 24 min.", "r²SCAN+rVV10 single point, 30 runs: from 9 s to 45 s (both of those: 27 atoms, 18 k-points) on 4 vCPUs, summing to 7.4 min.", "r²SCAN DFPT permittivity and Born charges with their ground state (9 atoms, 150 k-points, further k-points of its own for the field's response): 21 s on 16 vCPUs (Intel Xeon).", "phono3py and FourPhonon, phonon Boltzmann transport with three-phonon scattering and randomly sampled four-phonon processes, after a fit of force constants to given forces (9 atoms, 1,350 three-phonon q-points): 16 min on 16 vCPUs (AMD EPYC).", "Together these used 11 vCPU-hours."]}}